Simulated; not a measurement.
{"formula": "MgGa2TiO6", "space_group": "R3", "property": "second-order optical susceptibility", "method": {"name": "r²SCAN perturbation theory to third order, for the electrons at low frequency with the ions held", "program": "The DFT code, with our own scripts for the figures over directions", "known_error": "In our tests on 17 crystals with gaps over 1.5 eV in r²SCAN, a main entry was typically 15% from the one measured with infrared light and at worst 3 times it, in NaNO₂, and small entries were far rougher."}, "notes": ["The response has local fields but no excitons, and keeps r²SCAN's own gap, which is about 3.9 eV on its k-mesh, though a mesh can miss the band edges.", "d is half of χ⁽²⁾, in Voigt's notation with x along a and z along c. Symmetry, and Kleinman's at low frequency, gives the entries that aren't listed, and all change sign in the inverted crystal.", "A powder's d is Kurtz and Perry's root mean square over orientations, which ignores phase matching. The largest d is a size, without its sign.", "Miller's ratio is the powder's d over the cube of the mean linear susceptibility.", "The remaining notes are on the crystal's structure and ground state.", "In a wide-gap oxide of Ti, V, Nb, Ta, Mo or W, the gap in r²SCAN is typically 0 to 15% below the measured edge of absorption, by our tests."], "values": {"powder_d_pm_per_V": 4.31, "largest_d_with_pump_and_harmonic_polarised_alike_pm_per_V": 6.19, "light_polarised_for_that_d": "at θ = 88° from z and φ = 58° from x", "d_pm_per_V": {"d11": 6.14, "d33": 1.48, "d22": 0.72, "d31": -0.26}, "refractive_indices_for_light_polarised": {"across c": 2.117, "along c": 2.046}, "miller_ratio_pm_per_V": 0.111}, "structure": {"cell": {"a": 5.025, "c": 13.615}, "sites": [["Mg", "3a", 0, 0, 0], ["Ga", "3a", 0, 0, 0.2144], ["Ga", "3a", 0, 0, 0.7078], ["Ti", "3a", 0, 0, 0.5004], ["O", "9b", 0.002, 0.315, 0.1079], ["O", "9b", 0.0445, 0.6803, 0.2713]], "relaxed_in": "r²SCAN", "starting_structure": "a calculated one from the Alexandria database"}, "ground_state": {"method": "r²SCAN", "program": "dft", "energy_above_hull_meV_per_atom": 55, "magnetic_order": "none"}, "run_times": {"this_property": ["r²SCAN DFPT Raman tensors and χ⁽²⁾ with their ground state (10 atoms, 3×3×3 k-mesh, 6×6×6 k-mesh for the density and further k-points of its own for the field's response): 23 s on 16 vCPUs (AMD EPYC)."]}}